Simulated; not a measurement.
{"formula": "K3Ce2InS6", "space_group": "C2/m", "property": "magnetic ground state among collinear orders", "method": {"name": "r²SCAN+rVV10", "program": "dft", "known_error": "On compounds of Ce, Yb and the actinides in our tests, it told rightly whether a magnet has a net moment or is an antiferromagnet in 29 of 41, and gave moments to 30 of 43 that have no magnetic order. Its competing phases and elements may have used any of our builds. Put on one zero, their energies agreed within 0.13 meV per atom in nine of ten, but about one magnetic run in fifty ended in another state."}, "notes": ["The moments are spins alone, and a site's is that within a sphere whose radius is about 0.4 of its atom's shortest bond.", "r²SCAN leaves the 4f electron of trivalent Ce at the Fermi level, which can make an insulator a metal. A partly filled 4f shell has several states in r²SCAN, and a calculation can end in one that is up to 0.1 eV per atom above the lowest.", "Beside the open 4f shell of trivalent Ce, Eu or Yb, the gap in r²SCAN+rVV10 usually opens at the 4f levels, and was 4 to 8 times too narrow in our tests on five oxides.", "The moment on Ce is the spin alone, without the orbital moment, which opposes the spin and is usually larger."], "caution": "Some of these results are doubtful; see the notes after them.", "values": {"magnetic_order": "antiferromagnetic", "kind_of_order_is_decided_in_this_method": false, "net_moment_μB_per_formula_unit": 0.0, "site_moments_μB": {"Ce": [1.0, -1.0]}, "list_of_orders": [{"order": "spins opposed in all of the Ce–Ce pairs at 4.10 Å and none at 7.68 Å", "energy_meV_per_magnetic_atom": -0.2}, {"order": "the ground state's order (spins opposed in all of the Ce–Ce pairs at 4.10 Å and all at 7.68 Å)", "energy_meV_per_magnetic_atom": -0.2}, {"order": "spins opposed in 2/3 of the Ce–Ce pairs at 4.10 Å and half at 7.68 Å", "energy_meV_per_magnetic_atom": -0.2}, {"order": "spins opposed in 1/3 of the Ce–Ce pairs at 4.10 Å and half at 7.68 Å", "energy_meV_per_magnetic_atom": -0.2}, {"order": "parallel spins", "energy_meV_per_magnetic_atom": 0}]}, "structure": {"cell": {"a": 7.105, "b": 12.311, "c": 7.679, "beta": 108.03}, "sites": [["K", "2a", 0, 0, 0], ["K", "4g", 0, 0.3317, 0], ["Ce", "4h", 0, 0.1665, 0.5], ["In", "2d", 0, 0.5, 0.5], ["S", "4i", 0.2531, 0, 0.707], ["S", "8j", 0.2273, 0.3417, 0.7072]], "relaxed_in": "r²SCAN+rVV10", "starting_structure": "a calculated one from the Alexandria database"}, "ground_state": {"method": "r²SCAN+rVV10", "program": "dft", "energy_above_hull_meV_per_atom": 44}, "notes_on_the_results": {"notes": ["By their coarse meshes of k-points, the list's energies can be several meV off.", "The lowest orders that were compared lie within 1 meV per magnetic atom of each other, so in this method the crystal would order only below about 10 K, if at all, unless other pairs of spins couple more strongly.", "The magnetic order is undecided, since the lowest states are too close to rank with confidence. One of them has a net moment of 2.0 μB per formula unit, and the values are for another. Spins are opposed in all of the Ce–Ce pairs at 4.10 Å. The spins form alternating (010) layers, 2.1 to 4.1 Å apart.", "This is the lowest state found from 11 collinear starts. The list's distances and energies, per Ce, are from rougher runs with fewer k-points, on the structure relaxed from parallel spins. With the full k-points, and relaxed only where that promised a gain, this state lies 0.2 meV per Ce below parallel spins. Relaxing this order promised next to no gain, so its structure is the one to which the parallel start relaxed. The gap depends on the order: in r²SCAN+rVV10 and on the same k-points, another state, with a net moment of 2.0 μB per formula unit, has a gap that is 0.10 eV narrower. The list leaves out further states, from 0.0 up."]}}